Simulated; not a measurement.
{"series": "The resistance that guests add to the Σ7 (321)[-111] symmetric tilt boundary of Ir (fcc)", "what_changes": "the guest", "about": "These values are gathered from the members' own records, and the series may have further members that aren't given here. A pair of members is compared in the methods that have both. The methods disagree on it if two put it in opposite orders, each by more than any stated margin, and it's otherwise too close to tell if one is within that margin. Signs are counted likewise. A percentage is null where the mean size is within the margin. Agreement between methods doesn't show that they're right.", "quantities": [{"quantity": "the added specific resistance at 1.21 guests per nm², in fΩ m²", "methods_and_checks": [{"for": ["Ag", "Al", "B", "C", "Cl", "Cu", "F", "H", "Mg", "Mo", "N", "O", "P", "Ru", "S", "Si", "Sn", "Ta", "Ti", "W", "Zn"], "about": "Landauer transmission from plane-wave DFT, in r²SCAN, PBEsol, LAK (the meta-GGA of Lebeda, Aschebrock and Kümmel) and PBEsol+SOC (with spin–orbit coupling), across one flat, ordered boundary that r²SCAN relaxed from potentials' proposals. The resistance leaves out the perfect crystals' ballistic one. We found no usable measurement of what a known amount of an impurity adds to a boundary's resistance. On elemental metals' clean boundaries this method missed its lab check, as in earlier studies, since real polycrystals resisted up to several times as much. The guests are an ordered array, relaxed from the lowest site that a dilute search found."}, {"for": ["Co", "Mn"], "about": "The resistance leaves out the perfect crystals' ballistic one. We found no usable measurement of what a known amount of an impurity adds to a boundary's resistance. On elemental metals' clean boundaries this method missed its lab check, as in earlier studies, since real polycrystals resisted up to several times as much. The guests are an ordered array, relaxed from the lowest site that a dilute search found."}], "members": [{"member": "Ag", "note": "The clean boundary has 0.755 fΩ m² in r²SCAN. In r²SCAN and PBEsol and LAK and PBEsol+SOC this cell or the clean one lacks the second, refined self-consistent run, so their difference is less sure.", "r²SCAN": -0.006, "PBEsol": -0.004, "LAK": -0.015, "PBEsol+SOC": 0.0}, {"member": "Al", "note": "The clean boundary has 0.755 fΩ m² in r²SCAN. In r²SCAN and PBEsol and LAK and PBEsol+SOC this cell or the clean one lacks the second, refined self-consistent run, so their difference is less sure. In the transmission's longer slab r²SCAN leaves a force of 0.10 eV/Å on a relaxed atom.", "r²SCAN": 0.023, "PBEsol": 0.021, "LAK": 0.019, "PBEsol+SOC": 0.029}, {"member": "B", "note": "The clean boundary has 0.755 fΩ m² in r²SCAN. In r²SCAN and PBEsol and LAK and PBEsol+SOC this cell or the clean one lacks the second, refined self-consistent run, so their difference is less sure.", "r²SCAN": -0.052, "PBEsol": -0.048, "LAK": -0.063, "PBEsol+SOC": -0.039}, {"member": "C", "note": "The clean boundary has 0.755 fΩ m² in r²SCAN. In r²SCAN and PBEsol and LAK and PBEsol+SOC this cell or the clean one lacks the second, refined self-consistent run, so their difference is less sure.", "r²SCAN": -0.063, "PBEsol": -0.055, "LAK": -0.079, "PBEsol+SOC": -0.045}, {"member": "Cl", "note": "The clean boundary has 0.755 fΩ m² in r²SCAN. In r²SCAN and PBEsol and LAK and PBEsol+SOC this cell or the clean one lacks the second, refined self-consistent run, so their difference is less sure. In the transmission's longer slab r²SCAN leaves a force of 0.10 eV/Å on a relaxed atom.", "r²SCAN": 0.003, "PBEsol": 0.006, "LAK": -0.005, "PBEsol+SOC": 0.01}, {"member": "Co", "r²SCAN": 0.048, "PBEsol": 0.027, "LDA": 0.023}, {"member": "Cu", "note": "The clean boundary has 0.755 fΩ m² in r²SCAN. In r²SCAN and PBEsol and LAK and PBEsol+SOC this cell or the clean one lacks the second, refined self-consistent run, so their difference is less sure.", "r²SCAN": 0.068, "PBEsol": 0.064, "LAK": 0.072, "PBEsol+SOC": 0.061}, {"member": "F", "note": "The clean boundary has 0.755 fΩ m² in r²SCAN. In r²SCAN and PBEsol and LAK and PBEsol+SOC this cell or the clean one lacks the second, refined self-consistent run, so their difference is less sure. In the transmission's longer slab r²SCAN leaves a force of 0.10 eV/Å on a relaxed atom.", "r²SCAN": 0.014, "PBEsol": 0.016, "LAK": 0.006, "PBEsol+SOC": 0.021}, {"member": "H", "note": "The clean boundary has 0.755 fΩ m² in r²SCAN. In r²SCAN and PBEsol and LAK and PBEsol+SOC this cell or the clean one lacks the second, refined self-consistent run, so their difference is less sure.", "r²SCAN": -0.031, "PBEsol": -0.029, "LAK": -0.037, "PBEsol+SOC": -0.024}, {"member": "Mg", "note": "The clean boundary has 0.755 fΩ m² in r²SCAN. In r²SCAN and PBEsol and LAK and PBEsol+SOC this cell or the clean one lacks the second, refined self-consistent run, so their difference is less sure.", "r²SCAN": 0.034, "PBEsol": 0.035, "LAK": 0.031, "PBEsol+SOC": 0.041}, {"member": "Mn", "r²SCAN": 0.048, "PBEsol": 0.033, "LDA": 0.029}, {"member": "Mo", "note": "The clean boundary has 0.755 fΩ m² in r²SCAN. In r²SCAN the guest hardly binds to this boundary, if at all, so it wouldn't gather there. Its site lies 2.9 Å from the plane, inside a grain. In r²SCAN and PBEsol and LAK and PBEsol+SOC this cell or the clean one lacks the second, refined self-consistent run, so their difference is less sure. In the transmission's longer slab r²SCAN leaves a force of 0.10 eV/Å on a relaxed atom.", "r²SCAN": 0.067, "PBEsol": 0.065, "LAK": 0.072, "PBEsol+SOC": 0.064}, {"member": "N", "note": "The clean boundary has 0.755 fΩ m² in r²SCAN. In r²SCAN and PBEsol and LAK and PBEsol+SOC this cell or the clean one lacks the second, refined self-consistent run, so their difference is less sure.", "r²SCAN": -0.031, "PBEsol": -0.026, "LAK": -0.042, "PBEsol+SOC": -0.02}, {"member": "O", "note": "The clean boundary has 0.755 fΩ m² in r²SCAN. In r²SCAN and PBEsol and LAK and PBEsol+SOC this cell or the clean one lacks the second, refined self-consistent run, so their difference is less sure. In the transmission's longer slab r²SCAN leaves a force of 0.10 eV/Å on a relaxed atom.", "r²SCAN": 0.036, "PBEsol": 0.036, "LAK": 0.031, "PBEsol+SOC": 0.041}, {"member": "P", "note": "The clean boundary has 0.755 fΩ m² in r²SCAN. In r²SCAN and PBEsol and LAK and PBEsol+SOC this cell or the clean one lacks the second, refined self-consistent run, so their difference is less sure. In the transmission's longer slab r²SCAN leaves a force of 0.10 eV/Å on a relaxed atom.", "r²SCAN": 0.015, "PBEsol": 0.015, "LAK": 0.01, "PBEsol+SOC": 0.019}, {"member": "Ru", "note": "The clean boundary has 0.755 fΩ m² in r²SCAN. In r²SCAN the guest hardly binds to this boundary, if at all, so it wouldn't gather there. Its site lies 3.0 Å from the plane, inside a grain. In r²SCAN and PBEsol and LAK and PBEsol+SOC this cell or the clean one lacks the second, refined self-consistent run, so their difference is less sure.", "r²SCAN": 0.024, "PBEsol": 0.022, "LAK": 0.027, "PBEsol+SOC": 0.018}, {"member": "S", "note": "The clean boundary has 0.755 fΩ m² in r²SCAN. In r²SCAN and PBEsol and LAK and PBEsol+SOC this cell or the clean one lacks the second, refined self-consistent run, so their difference is less sure. In the transmission's longer slab r²SCAN leaves a force of 0.10 eV/Å on a relaxed atom.", "r²SCAN": 0.01, "PBEsol": 0.01, "LAK": 0.005, "PBEsol+SOC": 0.013}, {"member": "Si", "note": "The clean boundary has 0.755 fΩ m² in r²SCAN. In r²SCAN and PBEsol and LAK and PBEsol+SOC this cell or the clean one lacks the second, refined self-consistent run, so their difference is less sure.", "r²SCAN": -0.054, "PBEsol": -0.048, "LAK": -0.069, "PBEsol+SOC": -0.036}, {"member": "Sn", "note": "The clean boundary has 0.755 fΩ m² in r²SCAN. In r²SCAN and PBEsol and LAK and PBEsol+SOC this cell or the clean one lacks the second, refined self-consistent run, so their difference is less sure.", "r²SCAN": 0.003, "PBEsol": 0.004, "LAK": -0.003, "PBEsol+SOC": 0.014}, {"member": "Ta", "note": "The clean boundary has 0.755 fΩ m² in r²SCAN. In r²SCAN and PBEsol and LAK and PBEsol+SOC this cell or the clean one lacks the second, refined self-consistent run, so their difference is less sure.", "r²SCAN": 0.033, "PBEsol": 0.032, "LAK": 0.034, "PBEsol+SOC": 0.037}, {"member": "Ti", "note": "The clean boundary has 0.755 fΩ m² in r²SCAN. In r²SCAN the guest hardly binds to this boundary, if at all, so it wouldn't gather there. Its site lies 1.8 Å from the plane. In r²SCAN and PBEsol and LAK and PBEsol+SOC this cell or the clean one lacks the second, refined self-consistent run, so their difference is less sure.", "r²SCAN": 0.037, "PBEsol": 0.037, "LAK": 0.037, "PBEsol+SOC": 0.043}, {"member": "W", "note": "The clean boundary has 0.755 fΩ m² in r²SCAN. In r²SCAN the guest hardly binds to this boundary, if at all, so it wouldn't gather there. Its site lies 2.9 Å from the plane, inside a grain. In r²SCAN and PBEsol and LAK and PBEsol+SOC this cell or the clean one lacks the second, refined self-consistent run, so their difference is less sure. In the transmission's longer slab r²SCAN leaves a force of 0.10 eV/Å on a relaxed atom.", "r²SCAN": 0.071, "PBEsol": 0.069, "LAK": 0.076, "PBEsol+SOC": 0.069}, {"member": "Zn", "note": "The clean boundary has 0.755 fΩ m² in r²SCAN. In r²SCAN and PBEsol and LAK and PBEsol+SOC this cell or the clean one lacks the second, refined self-consistent run, so their difference is less sure.", "r²SCAN": 0.006, "PBEsol": 0.006, "LAK": 0.001, "PBEsol+SOC": 0.016}], "agreement": {"margin": 0.023, "PBEsol against r²SCAN": {"on_each_member's_sign": {"agree": 14, "disagree": 0, "too_close_to_tell": 9}, "on_each_pair's_order": {"agree": 156, "disagree": 0, "too_close_to_tell": 97}, "mean_difference": -0.000652, "mean_absolute_difference_as_percent_of_the_mean_size": 10.7, "mean_absolute_difference_in_changes_between_members_as_percent_of_their_mean_size": 13.4}, "LAK against r²SCAN": {"on_each_member's_sign": {"agree": 13, "disagree": 0, "too_close_to_tell": 8}, "on_each_pair's_order": {"agree": 141, "disagree": 0, "too_close_to_tell": 69}, "mean_difference": -0.00471, "mean_absolute_difference_as_percent_of_the_mean_size": 19.8, "mean_absolute_difference_in_changes_between_members_as_percent_of_their_mean_size": 15.7}, "PBEsol+SOC against r²SCAN": {"on_each_member's_sign": {"agree": 11, "disagree": 0, "too_close_to_tell": 10}, "on_each_pair's_order": {"agree": 131, "disagree": 0, "too_close_to_tell": 79}, "mean_difference": 0.00595, "mean_absolute_difference_as_percent_of_the_mean_size": 23.6, "mean_absolute_difference_in_changes_between_members_as_percent_of_their_mean_size": 16.7}, "LDA against r²SCAN": {"on_each_member's_sign": {"agree": 1, "disagree": 0, "too_close_to_tell": 1}, "on_each_pair's_order": {"agree": 0, "disagree": 0, "too_close_to_tell": 1}, "mean_difference": -0.022, "mean_absolute_difference_as_percent_of_the_mean_size": 45.8, "mean_absolute_difference_in_changes_between_members_as_percent_of_their_mean_size": null}}}, {"quantity": "the added specific resistance at 3.62 guests per nm², in fΩ m²", "methods_and_checks": [{"for": ["Ag", "Al", "B", "C", "Cl", "Cu", "F", "H", "Mg", "Mo", "N", "O", "P", "Ru", "S", "Si", "Sn", "Ta", "Ti", "W", "Zn"], "about": "Landauer transmission from plane-wave DFT, in r²SCAN, PBEsol, LAK (the meta-GGA of Lebeda, Aschebrock and Kümmel) and PBEsol+SOC (with spin–orbit coupling), across one flat, ordered boundary that r²SCAN relaxed from potentials' proposals. The resistance leaves out the perfect crystals' ballistic one. We found no usable measurement of what a known amount of an impurity adds to a boundary's resistance. On elemental metals' clean boundaries this method missed its lab check, as in earlier studies, since real polycrystals resisted up to several times as much. The guests are an ordered array, relaxed from the lowest site that a dilute search found."}, {"for": ["Co", "Mn"], "about": "The resistance leaves out the perfect crystals' ballistic one. We found no usable measurement of what a known amount of an impurity adds to a boundary's resistance. On elemental metals' clean boundaries this method missed its lab check, as in earlier studies, since real polycrystals resisted up to several times as much. The guests are an ordered array, relaxed from the lowest site that a dilute search found."}], "members": [{"member": "Ag", "note": "The clean boundary has 0.755 fΩ m² in r²SCAN. From its start at the searched site the grains slid by 1.2 Å, and neighbours' distances changed by up to 0.9 Å. So the boundary has changed its form, and the added resistance includes that. The methods differ by more than twofold on what the guest adds, so its size is unsettled. In r²SCAN and PBEsol and LAK and PBEsol+SOC this cell or the clean one lacks the second, refined self-consistent run, so their difference is less sure.", "r²SCAN": -0.084, "PBEsol": -0.062, "LAK": -0.119, "PBEsol+SOC": -0.036}, {"member": "Al", "note": "The clean boundary has 0.755 fΩ m² in r²SCAN. From its start at the searched site the grains slid by 0.4 Å, and neighbours' distances changed by up to 0.2 Å. So the boundary has changed its form, and the added resistance includes that. In r²SCAN and PBEsol and LAK and PBEsol+SOC this cell or the clean one lacks the second, refined self-consistent run, so their difference is less sure.", "r²SCAN": 0.095, "PBEsol": 0.1, "LAK": 0.085, "PBEsol+SOC": 0.11}, {"member": "B", "note": "The clean boundary has 0.755 fΩ m² in r²SCAN. In r²SCAN and PBEsol and LAK and PBEsol+SOC this cell or the clean one lacks the second, refined self-consistent run, so their difference is less sure.", "r²SCAN": -0.124, "PBEsol": -0.112, "LAK": -0.15, "PBEsol+SOC": -0.088}, {"member": "C", "note": "The clean boundary has 0.755 fΩ m² in r²SCAN. The methods differ by more than twofold on what the guest adds, so its size is unsettled. In r²SCAN and PBEsol and LAK and PBEsol+SOC this cell or the clean one lacks the second, refined self-consistent run, so their difference is less sure.", "r²SCAN": -0.079, "PBEsol": -0.064, "LAK": -0.107, "PBEsol+SOC": -0.042}, {"member": "Cl", "note": "The clean boundary has 0.755 fΩ m² in r²SCAN. From its start at the searched site the grains slid by 0.4 Å, and neighbours' distances changed by up to 0.2 Å. So the boundary has changed its form, and the added resistance includes that. In r²SCAN and PBEsol and LAK and PBEsol+SOC this cell or the clean one lacks the second, refined self-consistent run, so their difference is less sure.", "r²SCAN": -0.002, "PBEsol": 0.004, "LAK": -0.018, "PBEsol+SOC": 0.012}, {"member": "Co", "r²SCAN": 0.124, "PBEsol": 0.072, "LDA": 0.061}, {"member": "Cu", "note": "The clean boundary has 0.755 fΩ m² in r²SCAN. In r²SCAN and PBEsol and LAK and PBEsol+SOC this cell or the clean one lacks the second, refined self-consistent run, so their difference is less sure.", "r²SCAN": 0.163, "PBEsol": 0.162, "LAK": 0.165, "PBEsol+SOC": 0.17}, {"member": "F", "note": "The clean boundary has 0.755 fΩ m² in r²SCAN. From its start at the searched site the grains slid by 0.5 Å, and neighbours' distances changed by up to 0.3 Å. So the boundary has changed its form, and the added resistance includes that. In r²SCAN and PBEsol and LAK and PBEsol+SOC this cell or the clean one lacks the second, refined self-consistent run, so their difference is less sure.", "r²SCAN": 0.119, "PBEsol": 0.118, "LAK": 0.114, "PBEsol+SOC": 0.111}, {"member": "H", "note": "The clean boundary has 0.755 fΩ m² in r²SCAN. In r²SCAN and PBEsol and LAK and PBEsol+SOC this cell or the clean one lacks the second, refined self-consistent run, so their difference is less sure.", "r²SCAN": -0.054, "PBEsol": -0.048, "LAK": -0.069, "PBEsol+SOC": -0.037}, {"member": "Mg", "note": "The clean boundary has 0.755 fΩ m² in r²SCAN. From its start at the searched site the grains slid by 0.4 Å, and neighbours' distances changed by up to 0.2 Å. So the boundary has changed its form, and the added resistance includes that. In r²SCAN and PBEsol and LAK and PBEsol+SOC this cell or the clean one lacks the second, refined self-consistent run, so their difference is less sure.", "r²SCAN": 0.143, "PBEsol": 0.14, "LAK": 0.139, "PBEsol+SOC": 0.152}, {"member": "Mn", "r²SCAN": 0.158, "PBEsol": 0.114, "LDA": 0.1}, {"member": "Mo", "note": "The clean boundary has 0.755 fΩ m² in r²SCAN. In r²SCAN the guest hardly binds to this boundary, if at all, so it wouldn't gather there. Its site lies 2.9 Å from the plane, inside a grain. In r²SCAN and PBEsol and LAK and PBEsol+SOC this cell or the clean one lacks the second, refined self-consistent run, so their difference is less sure.", "r²SCAN": 0.181, "PBEsol": 0.177, "LAK": 0.186, "PBEsol+SOC": 0.195}, {"member": "N", "note": "The clean boundary has 0.755 fΩ m² in r²SCAN. In r²SCAN and PBEsol and LAK and PBEsol+SOC this cell or the clean one lacks the second, refined self-consistent run, so their difference is less sure.", "r²SCAN": -0.061, "PBEsol": -0.055, "LAK": -0.078, "PBEsol+SOC": -0.04}, {"member": "O", "note": "The clean boundary has 0.755 fΩ m² in r²SCAN. In r²SCAN and PBEsol and LAK and PBEsol+SOC this cell or the clean one lacks the second, refined self-consistent run, so their difference is less sure.", "r²SCAN": 0.074, "PBEsol": 0.078, "LAK": 0.06, "PBEsol+SOC": 0.092}, {"member": "P", "note": "The clean boundary has 0.755 fΩ m² in r²SCAN. From its start at the searched site the grains slid by 0.5 Å, and neighbours' distances changed by up to 0.2 Å. So the boundary has changed its form, and the added resistance includes that. In r²SCAN and PBEsol and LAK and PBEsol+SOC this cell or the clean one lacks the second, refined self-consistent run, so their difference is less sure.", "r²SCAN": 0.043, "PBEsol": 0.049, "LAK": 0.027, "PBEsol+SOC": 0.056}, {"member": "Ru", "note": "The clean boundary has 0.755 fΩ m² in r²SCAN. In r²SCAN the guest hardly binds to this boundary, if at all, so it wouldn't gather there. Its site lies 3.0 Å from the plane, inside a grain. In r²SCAN and PBEsol and LAK and PBEsol+SOC this cell or the clean one lacks the second, refined self-consistent run, so their difference is less sure.", "r²SCAN": 0.064, "PBEsol": 0.062, "LAK": 0.066, "PBEsol+SOC": 0.057}, {"member": "S", "note": "The clean boundary has 0.755 fΩ m² in r²SCAN. From its start at the searched site the grains slid by 0.5 Å, and neighbours' distances changed by up to 0.4 Å. So the boundary has changed its form, and the added resistance includes that. In r²SCAN and PBEsol and LAK and PBEsol+SOC this cell or the clean one lacks the second, refined self-consistent run, so their difference is less sure.", "r²SCAN": 0.016, "PBEsol": 0.016, "LAK": 0.003, "PBEsol+SOC": 0.031}, {"member": "Si", "note": "The clean boundary has 0.755 fΩ m² in r²SCAN. From its start at the searched site the grains slid by 0.8 Å, and neighbours' distances changed by up to 0.7 Å. So the boundary has changed its form, and the added resistance includes that. The methods differ by more than twofold on what the guest adds, so its size is unsettled. In r²SCAN and PBEsol and LAK and PBEsol+SOC this cell or the clean one lacks the second, refined self-consistent run, so their difference is less sure.", "r²SCAN": -0.07, "PBEsol": -0.06, "LAK": -0.093, "PBEsol+SOC": -0.025}, {"member": "Sn", "note": "The clean boundary has 0.755 fΩ m² in r²SCAN. In r²SCAN and PBEsol and LAK and PBEsol+SOC this cell or the clean one lacks the second, refined self-consistent run, so their difference is less sure.", "r²SCAN": 0.15, "PBEsol": 0.145, "LAK": 0.156, "PBEsol+SOC": 0.158}, {"member": "Ta", "note": "The clean boundary has 0.755 fΩ m² in r²SCAN. In r²SCAN and PBEsol and LAK and PBEsol+SOC this cell or the clean one lacks the second, refined self-consistent run, so their difference is less sure.", "r²SCAN": 0.107, "PBEsol": 0.103, "LAK": 0.107, "PBEsol+SOC": 0.121}, {"member": "Ti", "note": "The clean boundary has 0.755 fΩ m² in r²SCAN. In r²SCAN the guest hardly binds to this boundary, if at all, so it wouldn't gather there. Its site lies 1.8 Å from the plane. In r²SCAN and PBEsol and LAK and PBEsol+SOC this cell or the clean one lacks the second, refined self-consistent run, so their difference is less sure.", "r²SCAN": 0.117, "PBEsol": 0.116, "LAK": 0.112, "PBEsol+SOC": 0.135}, {"member": "W", "note": "The clean boundary has 0.755 fΩ m² in r²SCAN. In r²SCAN the guest hardly binds to this boundary, if at all, so it wouldn't gather there. Its site lies 2.9 Å from the plane, inside a grain. In r²SCAN and PBEsol and LAK and PBEsol+SOC this cell or the clean one lacks the second, refined self-consistent run, so their difference is less sure.", "r²SCAN": 0.201, "PBEsol": 0.197, "LAK": 0.21, "PBEsol+SOC": 0.216}, {"member": "Zn", "note": "The clean boundary has 0.755 fΩ m² in r²SCAN. In r²SCAN and PBEsol and LAK and PBEsol+SOC this cell or the clean one lacks the second, refined self-consistent run, so their difference is less sure.", "r²SCAN": 0.035, "PBEsol": 0.045, "LAK": 0.019, "PBEsol+SOC": 0.061}], "agreement": {"margin": 0.023, "PBEsol against r²SCAN": {"on_each_member's_sign": {"agree": 21, "disagree": 0, "too_close_to_tell": 2}, "on_each_pair's_order": {"agree": 208, "disagree": 1, "too_close_to_tell": 44}, "mean_difference": -0.000826, "mean_absolute_difference_as_percent_of_the_mean_size": 9.8, "mean_absolute_difference_in_changes_between_members_as_percent_of_their_mean_size": 13.5}, "LAK against r²SCAN": {"on_each_member's_sign": {"agree": 18, "disagree": 0, "too_close_to_tell": 3}, "on_each_pair's_order": {"agree": 185, "disagree": 0, "too_close_to_tell": 25}, "mean_difference": -0.0104, "mean_absolute_difference_as_percent_of_the_mean_size": 13.5, "mean_absolute_difference_in_changes_between_members_as_percent_of_their_mean_size": 12.1}, "PBEsol+SOC against r²SCAN": {"on_each_member's_sign": {"agree": 19, "disagree": 0, "too_close_to_tell": 2}, "on_each_pair's_order": {"agree": 179, "disagree": 0, "too_close_to_tell": 31}, "mean_difference": 0.0179, "mean_absolute_difference_as_percent_of_the_mean_size": 20.4, "mean_absolute_difference_in_changes_between_members_as_percent_of_their_mean_size": 13.6}, "LDA against r²SCAN": {"on_each_member's_sign": {"agree": 2, "disagree": 0}, "on_each_pair's_order": {"agree": 1, "disagree": 0}, "mean_difference": -0.0605, "mean_absolute_difference_as_percent_of_the_mean_size": 42.9, "mean_absolute_difference_in_changes_between_members_as_percent_of_their_mean_size": 14.7}}}]}